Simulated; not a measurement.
{"title": "TiBr₄ leaving (*Br)₂(*O)(*OH)TiBr₂, on bare anatase TiO₂(101) (after 4 HBr)", "sort": "desorption of a product", "process": "chemical etching, by neutral molecules or atoms in a vacuum, with no ions, light or solvent", "equation": "(*Br)₂(*O)(*OH)TiBr₂ → the surface without it + TiBr₄(g)", "notation": "A star marks an atom that is bound to the rest of the solid, a dot a dangling bond, and (g) one molecule or atom in the gas.", "surface": "bare anatase TiO₂(101). The surface had already been through *Ti + *O + HBr(g) → *Ti–Br + *O–H. Then came *TiBr + *O + HBr(g) → *TiBr–Br + *O–H. Then came *TiBr₂ + *O + HBr(g) → *TiBr₂–Br + *O–H. Then came *TiBr₃ + *O + HBr(g) → *TiBr₃–Br + *O–H. Each earlier step gave the lowest such product that a search found, whatever its barrier. A freer search of one of those steps ended with another bond broken, and the search for this step didn't start from that form, whatever its energy.", "series": [{"series": "A surface atom desorbs with its end groups (the earlier steps: 4 × HBr on one cation; what leaves with it: Br₄)", "what_changes": "the surface and its site", "here": "bare anatase TiO₂(101); Ti"}, {"series": "A surface atom desorbs with its end groups (the surface: bare anatase TiO₂(101); the earlier steps: 4 × HX on one Ti; what leaves with it: X₄; the atom: Ti)", "what_changes": "the halogen X", "here": "Br"}], "method": {"slab": "The slab was cut from the bulk crystal, with 4 corrugated layers, of which the lowest is held. Its back is bare and relaxed. For this record DFT relaxed all but the 36 held atoms of the slab's 152 (Ti₄₈H₄O₉₆Br₄), in a periodic cell of 11.33 by 10.25 Å at 90° (1.16 nm²) that is 30 Å high. The cell's sides and the held atoms' places were set beforehand, with our DFT code, another plane-wave PAW code.", "dft": "Plane-wave PAW DFT in VASP 6.6.1, with a cutoff of 500 eV, the Γ point alone, Gaussian smearing of 0.01 eV and a dipole correction. Each gas is one molecule in a box, at the same cutoff. The PAW datasets are VASP's Br_GW, H_GW, O_GW_new and Ti_sv_GW, whose projectors are applied in real space on slabs. Structures were converged on r²SCAN+rVV10's own forces, to 0.03 eV/Å unless a doubt says otherwise, by our optimiser, in which a learned potential only chooses the next point. Each energy is then a single point from a fresh start, with its total moment held at a whole number. Where a closed shell on a slab had orbitals that polarise easily, or a narrow gap, a start with opposed moments was tried too, and a triplet if that won, if the gap was narrow or, in r²SCAN+rVV10, if one atom had filled and empty levels close together. A molecule with a small gap was tried at other total moments. Other methods began from r²SCAN+rVV10's moments, and on a slab kept an open shell's total. The lowest state is given, and that search can miss a lower one. The values in HSE06-D3(BJ), rev-vdW-DF2 and RPBE are such single points on r²SCAN+rVV10's structures, and not those methods' own minima or saddles. RPBE has no dispersion term, so can put a state that dispersion binds, as it does a large adsorbed molecule, far too high. Short launches in RPBE start each run, seed its spins, and print the charges of r²SCAN+rVV10's orbitals, which they then hold still. Their energies and forces, of which VASP can warn, aren't used. HSE06's exact exchange is on VASP's coarser grid (PRECFOCK = Fast), which by an estimate puts about 1% of such cases off by 0.02 to 0.05 eV, or over 10% of a small value.", "search": "Paths were searched with the potential PET-MAD (PET-MAD-S 1.6, learned from r²SCAN without spin), with D3(BJ) added. From 1 choice of reacting atoms it relaxed 109 poses with the bonds half made, tried to climb from 16 of them to saddles, and drove the bonds from 10 other starts, and found 13 paths, repeats included. 5 of the lowest paths were then tried in DFT. The record gives the lowest, preferring those without side reactions. Each saddle has a negative curvature in DFT, and was followed down on both sides. A lower path, or another reaction altogether, may exist. Beside those counts, a second search from 31 new starts, with another learned potential, offered DFT two further paths. The lowest product was also sought by a second search, from new starts.", "zero_point_terms": "They are harmonic, from the vibrations of 8 atoms at and around the reacting bonds, with all the others held. DFT's are from central differences of 0.03 Å, which soften the turning of an X–H, so that a free H₂'s or HF's reads up to about 200i cm⁻¹. None is given for a value whose free molecule isn't wholly among those atoms. "}, "known_errors": ["This sort of step hasn't been checked against measurements. Where 17 saddles from the same search were set against experiments, mostly for small molecules on silicon and metals, r²SCAN+rVV10's energy from the gas was off by 0.38 eV on average (70% of their mean size), and too low in 16. These checks, and any counts of repeated searches, are from calculations in our DFT code, another code. The quickest 26 of 28 steps that were searched afresh in both codes had the same sort of outcome, though in one a search found only a part of the path. Their r²SCAN+rVV10 barriers and other energies differed by a mean 0.018 eV (under 2%), and by at most 0.05 eV but for two reaction energies (0.13 and 0.28 eV), whose searches probably found different products. The other 2 weren't compared.", "In a random 44 steps with a whole barrier, a harder search from another seed moved that by a mean 0.04 eV (3%), and lowered no highest saddle by over 0.05 eV, but in two it found only a barrier 0.3 or 0.5 eV (5 or 48%) higher. Of eight with a partial or stray path, it lowered one by 1.05 eV (75% of those barriers' mean). Of 11 with no barrier, it gave a saddle in one. ", "Energies are electronic ones, extrapolated to no smearing, with no zero-point, thermal or entropy terms and no spin–orbit coupling. They hold for this slab and coverage, and the slab's size wasn't varied for this case.", "A surface that earlier steps prepared may not be in its lowest form. "], "doubts": ["Some of these results are doubtful; see the notes after them."], "reacting_bonds": {"mechanism_searched": "The reacting Ti atom and its Br₄ are drawn away from every atom that holds them. They may rest on others before they desorb.", "site_and_mechanism": "directly", "bonds_to_break": ["Ti133–O139", "Ti133–O140", "Br145–Ti135", "Br147–Ti134"]}, "outcome": "One saddle was found on the path. After that the atoms had to be dragged into the product's bonding, and fell out of it when they were let go, so the path's end is no minimum. The path's end lies 1.30 eV above the saddle, so the whole step needs more than its barrier. The step's largest rise is from intermediate 2 to the products apart.", "values": [{"quantity": "barrier, for a part of the step", "definition": "The energy of the saddle less that of intermediate 1.", "eV": {"r²SCAN+rVV10": 0.05, "HSE06-D3(BJ)": 0.06, "rev-vdW-DF2": 0.03, "RPBE": -0.1}}, {"quantity": "largest rise", "definition": "Each method's own largest rise from one state to a later one, between the reactants and the products, among the states that it calculated. In r²SCAN+rVV10 it's from intermediate 2 to the products apart.", "eV": {"r²SCAN+rVV10": 1.71, "HSE06-D3(BJ)": 2.12, "rev-vdW-DF2": 1.42, "RPBE": 0.0}, "agreement": "The slab's 3 methods with dispersion span 0.70 eV, or 41% of r²SCAN+rVV10's value."}, {"quantity": "reaction energy", "definition": "The energy of the products apart less that of the surface before the step. It's negative where the step releases energy. The surface after is the lowest of 4 relaxed forms.", "eV": {"r²SCAN+rVV10": 1.65, "HSE06-D3(BJ)": 2.11, "rev-vdW-DF2": 1.28, "RPBE": -0.5}, "agreement": "The slab's 3 methods with dispersion agree on the sign, and span 0.83 eV, or 50% of r²SCAN+rVV10's value. RPBE, without dispersion, has the opposite sign to r²SCAN+rVV10."}], "notes": ["Where two minima follow each other on the path, the saddle between them wasn't located. They can differ in conformation or in bonding.", "A separate search over sites and conformers found no product of this equation alone that lies more than 0.05 eV below this path's.", "No rate is given, since the barrier or the vibrations that were calculated don't support one."], "states": {"about": "All of these are r²SCAN+rVV10's, unless a key names another method. An atom's number is its place in the cell, and a bonded neighbour is any atom within about 1.3 times the sum of the covalent radii, which at a saddle can be a mere contact. Energies count from the surface before the step, with any arriving gas far away. An imaginary wavenumber is from DFT's curvature along a direction that the optimiser's model gave, so its size is roughly a lower limit. Stiff vibrations are the harmonic ones above 1300 cm⁻¹, of the atoms around the reacting bonds alone. A slab's gap and edges are those of the whole thin slab at its k-points, surface states and underside included, so they aren't the material's own. Where a molecule has no bound empty level, its LUMO is a state of its box. The dipole is the whole cell's, and is positive where its positive end is on top. Bader's charges are from VASP's smooth valence density, in basins that critic2 found, and in tests lay up to 0.23 e from those of our DFT code (about 6% of Si's, and 10% of H's). ", "in_order": [{"state": "the surface before the step", "is": "a minimum", "energy_eV": 0.0, "lengths_Å": {"Ti133–O139": 2.16, "Ti133–O140": 1.93, "Br145–Ti135": 2.65, "Br147–Ti134": 2.62}, "stiff_vibrations_per_cm": [3659], "bonded_neighbours_Å": {"Ti133": "O140 1.93, O139 2.16, Br151 2.38, Br149 2.41, Br145 2.57, Br147 2.72", "Ti134": "O110 1.84, O130 1.89, O125 1.98, O140 1.98, O128 1.98, Br147 2.62", "Ti135": "O111 1.86, O129 1.87, O122 1.90, O131 2.02, O141 2.02, Br145 2.65", "O139": "H148 0.97, Ti115 2.02, Ti133 2.16", "O140": "Ti133 1.93, Ti116 1.97, Ti134 1.98", "Br145": "Ti133 2.57, Ti135 2.65", "Br147": "Ti134 2.62, Ti133 2.72"}, "bader_charges_e": {"Ti133": 2.07, "Ti134": 2.29, "Ti135": 2.3, "O139": -1.27, "O140": -1.19, "Br145": -0.55, "Br147": -0.58}, "gap_eV": {"r²SCAN+rVV10": 1.76, "HSE06-D3(BJ)": 2.65}, "band_edges_from_the_vacuum_eV": {"r²SCAN+rVV10": {"highest_filled": -7.35, "lowest_empty": -5.58}, "HSE06-D3(BJ)": {"highest_filled": -7.85, "lowest_empty": -5.2}}, "dipole_e_Å": -0.41, "angles_deg": {"Ti133–O139–Ti115": 143}}, {"state": "the path's start", "is": "a minimum", "energy_eV": 0.0, "lengths_Å": {"Ti133–O139": 2.16, "Ti133–O140": 1.92, "Br145–Ti135": 2.65, "Br147–Ti134": 2.62}}, {"state": "intermediate 1", "is": "a minimum", "energy_eV": -0.03, "lengths_Å": {"Ti133–O139": 2.25, "Ti133–O140": 1.9, "Br145–Ti135": 2.66, "Br147–Ti134": 2.63}, "stiff_vibrations_per_cm": [3666], "bonded_neighbours_Å": {"Ti133": "O140 1.90, O139 2.25, Br151 2.37, Br149 2.41, Br145 2.56, Br147 2.73", "Ti134": "O110 1.85, O130 1.89, O125 1.96, O128 1.98, O140 1.99, Br147 2.63", "Ti135": "O111 1.86, O129 1.86, O122 1.90, O131 2.02, O141 2.03, Br145 2.66", "O139": "H148 0.97, Ti115 2.07, Ti133 2.25", "O140": "Ti133 1.90, Ti116 1.98, Ti134 1.99", "Br145": "Ti133 2.56, Ti135 2.66", "Br147": "Ti134 2.63, Ti133 2.73"}, "bader_charges_e": {"Ti133": 2.06, "Ti134": 2.29, "Ti135": 2.3, "O139": -1.31, "O140": -1.18, "Br145": -0.55, "Br147": -0.58}, "gap_eV": {"r²SCAN+rVV10": 1.86, "HSE06-D3(BJ)": 2.75}, "dipole_e_Å": -0.36}, {"state": "the saddle", "is": "a saddle", "energy_eV": 0.02, "lengths_Å": {"Ti133–O139": 2.8, "Ti133–O140": 1.86, "Br145–Ti135": 2.7, "Br147–Ti134": 2.67}, "stiff_vibrations_per_cm": [3719], "bonded_neighbours_Å": {"Ti133": "O140 1.86, Br151 2.34, Br149 2.40, Br145 2.55, Br147 2.64", "Ti134": "O110 1.83, O130 1.89, O125 1.95, O128 1.97, O140 2.01, Br147 2.67", "Ti135": "O111 1.85, O129 1.86, O122 1.90, O131 2.03, O141 2.03, Br145 2.70", "O139": "H148 0.97, Ti115 1.94", "O140": "Ti133 1.86, Ti134 2.01, Ti116 2.01", "Br145": "Ti133 2.55, Ti135 2.70", "Br147": "Ti133 2.64, Ti134 2.67"}, "bader_charges_e": {"Ti133": 2.02, "Ti134": 2.29, "Ti135": 2.3, "O139": -1.25, "O140": -1.19, "Br145": -0.56, "Br147": -0.57}, "gap_eV": {"r²SCAN+rVV10": 2.12, "HSE06-D3(BJ)": 3.01}, "dipole_e_Å": -0.22}, {"state": "intermediate 2", "is": "a minimum", "energy_eV": -0.06, "lengths_Å": {"Ti133–O139": 4.1, "Ti133–O140": 1.87, "Br145–Ti135": 2.77, "Br147–Ti134": 2.73}, "stiff_vibrations_per_cm": [3634], "bonded_neighbours_Å": {"Ti133": "O140 1.87, Br151 2.36, Br149 2.39, Br145 2.49, Br147 2.57", "Ti134": "O110 1.82, O130 1.88, O128 1.97, O125 1.98, O140 2.01, Br147 2.73", "Ti135": "O129 1.85, O111 1.85, O122 1.90, O131 2.02, O141 2.02, Br145 2.77", "O139": "H148 0.97, Ti115 1.85", "O140": "Ti133 1.87, Ti134 2.01, Ti116 2.01", "Br145": "Ti133 2.49, Ti135 2.77", "Br147": "Ti133 2.57, Ti134 2.73"}, "bader_charges_e": {"Ti133": 2.0, "Ti134": 2.3, "Ti135": 2.3, "O139": -1.19, "O140": -1.19, "Br145": -0.53, "Br147": -0.56}, "gap_eV": {"r²SCAN+rVV10": 2.29, "HSE06-D3(BJ)": 3.19}, "dipole_e_Å": -0.15}, {"state": "the path's end", "is": "no minimum, but the point to which the atoms were dragged", "energy_eV": 1.33, "lengths_Å": {"Ti133–O139": 5.77, "Ti133–O140": 4.27, "Br145–Ti135": 4.93, "Br147–Ti134": 4.77}}, {"state": "the surface after the step", "is": "a minimum", "stiff_vibrations_per_cm": [3637], "bonded_neighbours_Å": {"Ti134": "O110 1.78, O140 1.80, O130 1.90, O128 1.96, O125 2.10", "Ti135": "O111 1.79, O129 1.88, O122 1.92, O131 1.97, O141 2.00", "O139": "H148 0.97, Ti115 1.84", "O140": "Ti134 1.80, Ti116 1.86"}, "bader_charges_e": {"Ti134": 2.26, "Ti135": 2.3, "O139": -1.2, "O140": -1.03}, "gap_eV": {"r²SCAN+rVV10": 2.89, "HSE06-D3(BJ)": 4.03}, "band_edges_from_the_vacuum_eV": {"r²SCAN+rVV10": {"highest_filled": -7.55, "lowest_empty": -4.66}, "HSE06-D3(BJ)": {"highest_filled": -8.28, "lowest_empty": -4.24}}, "dipole_e_Å": 0.2}, {"state": "the leaving gas", "is": "a molecule of TiBr₄", "bonded_neighbours_Å": {"Ti133": "Br147 2.32, Br145 2.32, Br151 2.32, Br149 2.32", "Br145": "Ti133 2.32", "Br147": "Ti133 2.32"}, "bader_charges_e": {"Ti133": 1.85, "Br145": -0.46, "Br147": -0.46}, "homo_lumo_gap_eV": {"r²SCAN+rVV10": 3.41, "HSE06-D3(BJ)": 4.31}}]}, "structures": {"about": "Positions in Å of the reacting groups and the atoms that hold them, with the vacuum along +z. The minima and saddles are r²SCAN+rVV10's. The slab is periodic in its plane, so two bonded atoms may be printed a cell apart.", "the path's start": "O110 5.83 2.07 16.49; O111 3.76 7.22 16.47; Ti115 1.88 3.77 17.31; Ti116 5.68 3.94 17.24; O122 3.76 4.37 17.24; O125 5.63 -0.83 17.40; O128 3.80 0.69 17.69; O129 1.86 5.76 18.01; O130 7.53 0.52 18.19; O131 5.67 5.72 18.04; Ti133 4.23 2.93 20.39; Ti134 5.72 1.04 18.01; Ti135 3.69 6.12 17.96; O139 2.54 2.97 19.05; O140 5.31 2.81 18.80; O141 3.67 7.97 18.78; Br145 3.70 5.45 20.52; Br147 5.13 0.37 20.48; H148 1.82 2.52 19.54; Br149 2.61 2.22 22.01; Br151 6.06 3.49 21.81", "the saddle": "O110 5.78 2.06 16.52; O111 3.73 7.22 16.50; Ti115 1.88 3.68 17.33; Ti116 5.69 3.95 17.23; O122 3.77 4.32 17.27; O125 5.64 -0.80 17.36; O128 3.83 0.63 18.01; O129 1.88 5.73 18.08; O130 7.57 0.51 18.18; O131 5.69 5.72 18.01; Ti133 4.71 2.92 20.60; Ti134 5.76 1.03 18.04; Ti135 3.69 6.09 17.96; O139 2.45 2.78 18.95; O140 5.40 2.82 18.87; O141 3.73 7.94 18.81; Br145 3.84 5.31 20.54; Br147 5.52 0.40 20.62; H148 1.76 2.45 19.54; Br149 2.97 2.25 22.10; Br151 6.55 3.58 21.88", "the surface after the step": "O110 5.72 1.97 16.45; O111 3.81 7.13 16.44; Ti115 1.87 3.59 17.39; Ti116 5.69 3.80 17.37; O122 3.76 4.15 17.38; O125 5.63 -0.95 17.37; O128 3.94 0.47 18.31; O129 1.90 5.65 18.15; O130 7.55 0.43 18.23; O131 5.62 5.64 18.13; Ti134 5.78 1.05 17.98; Ti135 3.72 6.02 17.84; O139 1.93 2.63 18.96; O140 5.69 2.64 18.82; O141 3.61 7.76 18.83; H148 1.20 2.00 19.09"}, "notes_on_the_results": {"doubts": ["Another proposed path, which might be lower, came to nothing in DFT. The path has a hump, at which no saddle was found."]}, "run_times": ["search for the lowest product with the learned potential PET-MAD and D3(BJ), 7 runs (146 to 152 atoms): 420 to 1,059 s each on 16 vCPUs (AMD EPYC).", "r²SCAN+rVV10 relaxation in VASP, with the learned potential PET-MAD choosing the steps (144 atoms): 2,003 s on 16 vCPUs (AMD EPYC).", "r²SCAN+rVV10 single point in VASP, after a rough start in RPBE, 25 runs (144 to 152 atoms): 540 to 3,019 s each on 32 vCPUs (AMD EPYC, Intel Xeon).", "r²SCAN+rVV10 relaxation of a molecule in VASP, with the learned potential PET-MAD choosing the steps, 3 runs (2 to 5 atoms): 61 to 166 s each on 8 vCPUs (AMD EPYC).", "r²SCAN+rVV10 single point of a molecule in VASP, after a rough start in RPBE, 3 runs (2 to 5 atoms): 95 to 457 s each on 8 vCPUs (AMD EPYC).", "r²SCAN+rVV10 relaxation in VASP, with the learned potential PET-MAD choosing the steps, 18 runs (146 to 152 atoms): 592 to 6,789 s each on 32 vCPUs (AMD EPYC, Intel Xeon).", "relaxations with the learned potential PET-MAD and D3(BJ) (152 atoms): 426 s on 8 vCPUs (AMD EPYC).", "search for the step's paths with the learned potential PET-MAD and D3(BJ) (152 atoms): 7,425 s on 16 vCPUs (AMD EPYC).", "starts for a second search with the learned potential PET-MAD and D3(BJ) (152 atoms): 521 s on 8 vCPUs (AMD EPYC).", "searches for saddles and their ends with a learned potential, and not DFT (152 atoms): 69 s on one shared H100.", "single points on a second search's paths with the learned potential PET-MAD and D3(BJ) (152 atoms): 211 s on 4 vCPUs (AMD EPYC).", "r²SCAN+rVV10 search for saddles and their ends in VASP, with the learned potential PET-MAD choosing the steps (152 atoms): 66,917 s on 32 vCPUs (AMD EPYC).", "first guesses at the step's saddles with the learned potential PET-MAD and D3(BJ) (152 atoms): 579 s on 16 vCPUs (AMD EPYC).", "relaxations with a learned potential, and not DFT (147 atoms): 7 s on one shared H100.", "checks of the proposed structures with the learned potential PET-MAD and D3(BJ) (152 atoms): 92 s on 8 vCPUs (AMD EPYC).", "rev-vdW-DF2 single point of a molecule in VASP, after a rough start in RPBE (5 atoms): 427 s on 8 vCPUs (AMD EPYC).", "RPBE single point of a molecule in VASP, after a rough start in RPBE (5 atoms): 190 s on 8 vCPUs (AMD EPYC).", "HSE06-D3(BJ) single point of a molecule in VASP, after a rough start in RPBE (5 atoms): 55 s on 8 vCPUs (AMD EPYC).", "rev-vdW-DF2 single point in VASP, after a rough start in RPBE, 5 runs (147 to 152 atoms): 527 to 1,936 s each on 16 vCPUs (AMD EPYC, Intel Xeon).", "RPBE single point in VASP, after a rough start in RPBE, 5 runs (147 to 152 atoms): 451 to 1,252 s each on 16 vCPUs (AMD EPYC, Intel Xeon).", "HSE06-D3(BJ) single point in VASP, after a rough start in RPBE, 5 runs (147 to 152 atoms): 8,956 to 28,952 s each on 32 vCPUs (AMD EPYC, Intel Xeon).", "r²SCAN+rVV10 force constants by finite differences in VASP, 5 runs (147 to 152 atoms): 5,618 to 14,154 s each on 32 vCPUs (AMD EPYC, Intel Xeon).", "r²SCAN+rVV10 force constants by finite differences in VASP (5 atoms): 567 s on 8 vCPUs (AMD EPYC)."]}